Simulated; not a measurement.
{"formula": "ZnAu2O4", "space_group": "I4_1/amd", "property": "band gap", "method": {"name": "HSE06, without phonons or spin–orbit coupling, but for the values that name the coupling", "program": "dft", "known_error": "In our one test on a compound with trivalent Cu, Ag or Au, the mixed-valent AgO, HSE06's gap was a few tenths of an eV narrower than the measured one, though it often overstates other metals' gaps between d levels."}, "notes": ["HSE06's band edges were sought on its k-mesh, at points where the ground state's bands lie at or near their edges, and where its own levels pointed to a narrower gap. So a place that symmetry doesn't fix is usually taken from those bands, and is only rough.", "The change that spin–orbit coupling makes to the gap is from HSE06 made self-consistent with it.", "Coordinates of k are in the reciprocal axes of the conventional cell."], "values": {"band_gap_eV": 2.49, "gap_type": "indirect", "valence_top_at": "Γ", "conduction_bottom_at": "near k = (0.4, 0.4, 0)", "least_direct_gap_eV": 3.13, "least_direct_gap_at": "near k = (0.43, 0.29, 0.2)", "band_gap_with_spin_orbit_eV": 2.53, "least_direct_gap_with_spin_orbit_eV": 3.13}, "structure": {"origin_choice": 2, "cell": {"a": 5.85, "c": 11.588}, "sites": [["Zn", "4a", 0, 0.75, 0.125], ["Au", "8d", 0, 0, 0.5], ["O", "16h", 0, 0.0238, 0.221]], "relaxed_in": "r²SCAN", "starting_structure": "a guess, made by putting other elements into another crystal's structure, and relaxing or resizing it with learned potentials"}, "ground_state": {"method": "r²SCAN", "program": "dft", "energy_above_hull_meV_per_atom": 91, "band_gap_eV": 1.14, "band_gap_with_spin_orbit_eV": 1.16, "magnetic_order": "none"}, "notes_on_the_results": {"notes": ["In hindsight, the test on AgO probably shows no error of HSE06's.", "The remaining notes are on the crystal's structure and ground state.", "The crystal lies 91 meV per atom above another structure of this formula, one from our own calculations in space group C2/m."]}, "run_times": {"this_property": ["HSE06 single point with band energies, 2 runs (14 atoms): 10 s (16 k-points, bands at 2 k-points) and 21 s (75 k-points, bands at 5 k-points) on 16 vCPUs (AMD EPYC).", "HSE06+SOC single point with band energies (14 atoms, 16 k-points, bands at 2 k-points): 41 s on 16 vCPUs (AMD EPYC).", "Together these used 19 vCPU-minutes."]}}